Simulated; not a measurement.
{"formula": "SrLaMnNbO6", "space_group": "Pc", "property": "magnetic ground state among collinear orders", "method": {"name": "r²SCAN+U (U = 1.7 eV on Mn)", "program": "dft", "known_error": "On oxides and halides with a U in our tests, it told rightly whether a magnet has a net moment or is an antiferromagnet in 158 of 184, missed measured ordered moments by 0.3 μB on average, and gave an order to 10 of 11 that really have none. Its competing phases and elements may have used one too. Put on one zero, their energies agreed within 0.13 meV per atom in nine of ten, but about one magnetic run in fifty ended in another state."}, "notes": ["The moments are spins alone, and a site's is that within a sphere whose radius is about 0.4 of its atom's shortest bond.", "In our tests on oxides of divalent Mn or Ni, the gap in r²SCAN with a U was mostly too narrow, by up to 1.8 eV."], "caution": "Some of these results are doubtful; see the notes after them.", "values": {"magnetic_order": "antiferromagnetic", "kind_of_order_is_decided_in_this_method": true, "net_moment_μB_per_formula_unit": 0.0, "site_moments_μB": {"Mn": [4.21, -4.21]}, "list_of_orders": [{"order": "the ground state's order (spins opposed in 1/3 of the Mn–Mn pairs at 5.69 Å, half at 5.74 Å and all at 5.79 Å)", "energy_meV_per_magnetic_atom": -6.9}, {"order": "spins opposed in 2/3 of the Mn–Mn pairs at 5.69 Å, half at 5.74 Å and none at 5.79 Å", "energy_meV_per_magnetic_atom": -6.5}, {"order": "spins opposed in none of the Mn–Mn pairs at 5.69 Å, all at 5.74 Å and all at 5.79 Å", "energy_meV_per_magnetic_atom": -5.8}, {"order": "spins opposed in 2/3 of the Mn–Mn pairs at 5.69 Å, half at 5.74 Å and all at 5.79 Å", "energy_meV_per_magnetic_atom": -5.7}, {"order": "parallel spins", "energy_meV_per_magnetic_atom": 0}]}, "structure": {"cell": {"a": 5.677, "b": 5.791, "c": 9.856, "beta": 125.14}, "sites": [["Sr", "2a", 0, 0.213, 0], ["La", "2a", 0.4795, 0.298, 0.4974], ["Mn", "2a", 0.2411, 0.2454, 0.7497], ["Nb", "2a", 0.7423, 0.2465, 0.2502], ["O", "2a", 0.0763, 0.0562, 0.2983], ["O", "2a", 0.4302, 0.4509, 0.2134], ["O", "2a", 0.5091, 0.0391, 0.7026], ["O", "2a", 0.5792, 0.2791, 0.0122], ["O", "2a", 0.8869, 0.2251, 0.4903], ["O", "2a", 0.994, 0.4798, 0.7977]], "relaxed_in": "r²SCAN+U (U = 1.7 eV on Mn)", "starting_structure": "a calculated one from the Materials Project"}, "ground_state": {"method": "r²SCAN+U", "program": "dft", "energy_above_hull_meV_per_atom": 0}, "notes_on_the_results": {"notes": ["By their coarse meshes of k-points, the list's energies can be several meV off.", "Spins are opposed in 1/3 of the Mn–Mn pairs at 5.69 Å and in half at 5.74 Å. The spins form alternating (011) layers, 4.7 Å apart.", "This is the lowest state found from 12 collinear starts. The list's distances and energies, per Mn, are from rougher runs with fewer k-points, on the structure relaxed from parallel spins. With the full k-points, and relaxed only where that promised a gain, this state lies 6.8 meV per Mn below parallel spins. Relaxing this order promised next to no gain, so its structure is the one to which the parallel start relaxed. The list leaves out further states, from −5.7 up."]}}